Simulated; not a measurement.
{"formula": "ScRuB4", "space_group": "Pbam", "property": "relaxed structure and formation energy", "method": {"name": "r²SCAN", "program": "dft", "known_error": "On alloys and other crystals with few anions or none in our tests, it missed measured formation enthalpies by 0.05 eV per atom and volumes by 1.5% on average. Its competing phases and elements may have used any of our builds. Put on one zero, their energies agreed within 0.13 meV per atom in nine of ten, but about one magnetic run in fifty ended in another state."}, "notes": ["A learned potential took the relaxation's first steps, and DFT finished it. No distortion of lower symmetry was looked for, except any that an order of spins or orbitals brings, so the crystal may be unstable against one.", "The hull is built from a list of measured and predicted phases of these elements, in the same method. Most of those were relaxed by a learned potential and then loosely by DFT, which in a few left the potential's cell as it was.", "In our tests the cohesive energies of 22 transition metals missed by 0.4 eV per atom on average, and a compound carries its elements' errors in proportion.", "The states at the Fermi level are averaged over about 0.1 eV.", "A label such as B1 counts that element's sites, in the structure's order.", "The formation energy is relative to hcp Sc (ferromagnetic in r²SCAN, unlike the real metal; the moments lower that metal by about 40 meV per Sc atom), hcp Ru and α-rhombohedral B.", "Our list of phases has no other structure of this formula, so none was compared."], "structure": {"cell": {"a": 5.834, "b": 11.251, "c": 3.439}, "sites": [["Sc", "4g", 0.1297, 0.1497, 0], ["Ru", "4g", 0.1424, 0.4064, 0], ["B", "4h", 0.0214, 0.6946, 0.5], ["B", "4h", 0.1146, 0.5489, 0.5], ["B", "4h", 0.1333, 0.9711, 0.5], ["B", "4h", 0.2048, 0.8136, 0.5]], "relaxed_in": "r²SCAN", "before_relaxation": {"source": "a calculated one from the Open Quantum Materials Database", "space_group": "Pbam", "cell": {"a": 5.847, "b": 11.277, "c": 3.446}, "sites": [["Sc", "4g", 0.13, 0.1492, 0], ["Ru", "4g", 0.1422, 0.4065, 0], ["B", "4h", 0.0214, 0.6949, 0.5], ["B", "4h", 0.1149, 0.549, 0.5], ["B", "4h", 0.1328, 0.9709, 0.5], ["B", "4h", 0.2044, 0.8134, 0.5]]}}, "values": {"formation_energy_eV_per_atom": -0.681, "energy_above_hull_meV_per_atom": 25, "cohesive_energy_eV_per_atom": 6.53, "band_gap_eV": 0.0, "states_at_fermi_level_per_eV_per_atom": 0.16, "unenhanced_sommerfeld_coefficient_mJ_per_K2_per_mol_of_atoms": 0.37, "density_g_per_cm3": 5.57, "volume_Å3_per_atom": 9.41, "magnetic_order": "none", "dimensions_of_bonding": 3, "is_polar": false, "nearest_neighbours_Å": {"B–B": 1.69, "Ru–B": 2.2, "Sc–B": 2.54}, "neighbours": {"Sc": "14 B at 2.54 to 2.71 Å, 4 Ru at 2.89 to 3.06 Å and 5 Sc (2 at 3.44 and 3 at 3.69 Å)", "Ru": "10 B at 2.20 to 2.36 Å, 1 Ru at 2.68 Å and 4 Sc at 2.89 to 3.06 Å", "B1": "3 B (1 at 1.71, 1 at 1.73 and 1 at 1.85 Å), 2 Ru at 2.27 Å and 4 Sc (2 at 2.61 and 2 at 2.71 Å)", "B2": "3 B (1 at 1.71 and 2 at 1.73 Å), 4 Ru (2 at 2.34 and 2 at 2.36 Å) and 2 Sc at 2.54 Å", "B3": "3 B (1 at 1.69, 1 at 1.71 and 1 at 1.82 Å), 2 Ru at 2.28 Å and 4 Sc (2 at 2.65 and 2 at 2.68 Å)", "B4": "3 B (1 at 1.71, 1 at 1.82 and 1 at 1.85 Å), 2 Ru at 2.20 Å and 4 Sc (2 at 2.63 and 2 at 2.70 Å)"}, "lowest_mixture_of_other_formulas": [{"formula": "Sc2RuB6", "space_group": "Pbam", "share_of_atoms": 0.75, "formation_energy_eV_per_atom": -0.837, "structure_is_from": "OQMD"}, {"formula": "RuB2", "space_group": "Pmmn", "share_of_atoms": 0.25, "formation_energy_eV_per_atom": -0.312, "structure_is_from": "the Materials Project"}], "energy_above_that_mixture_meV_per_atom": 25}, "notes_on_the_results": {"notes": ["The relaxed crystal is itself among the listed phases, one built by analogy with a form of LuRuB₄.", "No lower state came from starting with parallel spins."]}, "run_times": {"relaxation_and_ground_state": ["The learned potential PET-MAD, first guess at the structure, which DFT may not use (24 atoms): 12 s on 4 vCPUs (AMD EPYC).", "r²SCAN single point, 2 runs (24 atoms): 22 s (162 k-points, light settings) and 28 s (48 k-points, spin-polarised) on 4 vCPUs (Intel Xeon).", "r²SCAN single point, 3 runs (24 atoms): from 12 s to 27 s (both of those: 162 k-points, spin-polarised, light settings) on 16 vCPUs (Intel Xeon), summing to 52 s.", "r²SCAN relaxation (24 atoms, 180 k-points, 5 steps): 19 s on 16 vCPUs (Intel Xeon).", "r²SCAN single point with band energies (24 atoms, 216 k-points, bands at 176 k-points): 36 s on 16 vCPUs (Intel Xeon).", "Together these used 33 vCPU-minutes."]}}